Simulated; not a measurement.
{"formula": "Zr3Cu2Zn", "space_group": "Cmmm", "property": "relaxed structure and formation energy", "method": {"name": "r²SCAN", "program": "dft", "known_error": "On alloys and other crystals with few anions or none in our tests, it missed measured formation enthalpies by 0.05 eV per atom and volumes by 1.5% on average. Its competing phases and elements may have used any of our builds. Put on one zero, their energies agreed within 0.13 meV per atom in nine of ten, but about one magnetic run in fifty ended in another state."}, "notes": ["The hull is built from a list of measured and predicted phases of these elements, in the same method. Most of those were relaxed by a learned potential and then loosely by DFT, which in a few left the potential's cell as it was.", "In our tests the cohesive energies of 22 transition metals missed by 0.4 eV per atom on average, and a compound carries its elements' errors in proportion.", "The states at the Fermi level are averaged over about 0.1 eV.", "A label such as Zr1 counts that element's sites, in the structure's order.", "The formation energy is relative to ω-Zr (lower in r²SCAN than its usual form), fcc Cu and hcp Zn.", "r²SCAN can give a metal moments that are too large, or that the real one lacks, and can choose the wrong order."], "values": {"formation_energy_eV_per_atom": -0.168, "energy_above_hull_meV_per_atom": 48, "cohesive_energy_eV_per_atom": 4.56, "band_gap_eV": 0.0, "states_at_fermi_level_per_eV_per_atom": 0.65, "unenhanced_sommerfeld_coefficient_mJ_per_K2_per_mol_of_atoms": 1.54, "density_g_per_cm3": 7.28, "volume_Å3_per_atom": 17.72, "magnetic_order": "ferromagnetic", "kind_of_order_is_decided_in_this_method": true, "net_moment_μB_per_formula_unit": 1.67, "dimensions_of_bonding": 3, "is_polar": false, "nearest_neighbours_Å": {"Zr–Cu": 2.75, "Zr–Zn": 2.85}, "neighbours": {"Zr1": "4 Cu at 2.75 Å, 4 Zn at 2.85 Å and 6 Zr (2 at 3.26 and 4 at 3.35 Å)", "Zr2": "6 Cu (4 at 2.86 and 2 at 2.87 Å), 2 Zn at 2.90 Å and 6 Zr (2 at 3.20, 2 at 3.26 and 2 at 3.35 Å)", "Cu": "8 Zr (2 at 2.75, 4 at 2.86 and 2 at 2.87 Å), 2 Zn at 3.22 Å and 2 Cu at 3.26 Å", "Zn": "8 Zr (4 at 2.85 and 4 at 2.90 Å), 4 Cu at 3.22 Å and 2 Zn at 3.26 Å"}, "lowest_mixture_of_other_formulas": [{"formula": "Zr7Cu10", "space_group": "Cmce", "share_of_atoms": 0.436, "formation_energy_eV_per_atom": -0.183, "structure_is_from": "the Materials Project"}, {"formula": "ZrZn", "space_group": "Pm-3m", "share_of_atoms": 0.333, "formation_energy_eV_per_atom": -0.322, "structure_is_from": "the Materials Project"}, {"formula": "Zr2Cu", "space_group": "I4/mmm", "share_of_atoms": 0.231, "formation_energy_eV_per_atom": -0.128, "structure_is_from": "the Materials Project"}], "energy_above_that_mixture_meV_per_atom": 48}, "structure": {"cell": {"a": 4.678, "b": 13.932, "c": 3.263}, "sites": [["Zr", "2a", 0, 0, 0], ["Zr", "4i", 0, 0.3283, 0], ["Cu", "4j", 0, 0.1591, 0.5], ["Zn", "2c", 0.5, 0, 0.5]], "relaxed_in": "r²SCAN", "before_relaxation": {"source": "a calculated one from the Alexandria database", "space_group": "Cmmm", "cell": {"a": 4.685, "b": 14.064, "c": 3.269}, "sites": [["Zr", "2a", 0, 0, 0], ["Zr", "4i", 0, 0.3302, 0], ["Cu", "4j", 0, 0.1613, 0.5], ["Zn", "2c", 0.5, 0, 0.5]]}}, "notes_on_the_results": {"notes": ["DFT reaches this structure both by itself and after a learned potential has taken the relaxation's first steps. No distortion of lower symmetry was looked for, except any that an order of spins or orbitals brings, so the crystal may be unstable against one.", "Another structure of this formula, one from the Materials Project in space group Fd-3m, lies 9 meV per atom above the crystal."]}, "run_times": {"relaxation_and_ground_state": ["The learned potential PET-MAD, first guess at the structure, which DFT may not use (6 atoms): 16 s on 4 vCPUs (Intel Xeon).", "r²SCAN single point, 9 runs: from 6 s (6 atoms, 96 k-points, spin-polarised) to 31 s (6 atoms, 864 k-points, spin-polarised) on 4 vCPUs, summing to 2.6 min.", "r²SCAN single point, 5 runs (12 atoms, spin-polarised): from 11 s to 31 s (both of those: 144 k-points, light settings) on 16 vCPUs, summing to 88 s.", "r²SCAN relaxation, 3 runs (spin-polarised): from 14 s (6 atoms, 336 k-points, 4 steps) to 43 s (12 atoms, 432 k-points, 5 steps) on 16 vCPUs (Intel Xeon), summing to 74 s.", "r²SCAN relaxation (6 atoms, 128 k-points, spin-polarised, 4 steps): 24 s on 4 vCPUs (Intel Xeon).", "r²SCAN single point, 3 runs (12 atoms, 144 k-points, spin-polarised, light settings): 54 to 68 s each on 4 vCPUs (AMD EPYC), summing to 3.0 min.", "r²SCAN single point with band energies (6 atoms, 864 k-points, bands at 318 k-points, spin-polarised): 11 s on 16 vCPUs (AMD EPYC).", "Together these used 71 vCPU-minutes."]}}